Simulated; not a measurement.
{"formula": "La6PdGe2", "space_group": "P-62m", "property": "magnetic ground state among collinear orders", "method": {"name": "r²SCAN", "program": "dft", "known_error": "On metals with no moment on V to Ni or in an f shell in our tests, it told rightly whether a magnet has a net moment or is an antiferromagnet in 4 of 7, gave moments to 7 of 18 that have no magnetic order, and made weak magnets' moments several times too large. Its competing phases and elements may have used any of our builds. Put on one zero, their energies agreed within 0.13 meV per atom in nine of ten, but about one magnetic run in fifty ended in another state."}, "notes": ["The moments are spins alone, and a site's is that within a sphere whose radius is about 0.4 of its atom's shortest bond.", "A label such as La1 counts that element's sites, in the structure's order.", "The polarisation is averaged over about 0.1 eV."], "caution": "Some of these results are doubtful; see the notes after them.", "values": {"magnetic_order": "ferromagnetic", "kind_of_order_is_decided_in_this_method": false, "net_moment_μB_per_formula_unit": 1.89, "magnetisation_T": 0.083, "site_moments_μB": {"La1": 0.18, "La2": 0.1}, "spin_polarisation_at_fermi_level_percent": 47, "list_of_orders": [{"order": "parallel spins", "energy_meV_per_magnetic_atom": 0}, {"order": "parallel spins on La1 with the smaller La1 opposed (0.2 μB on only 2/3 of the La)", "energy_meV_per_magnetic_atom": 2.5}, {"order": "no moments", "energy_meV_per_magnetic_atom": 6.0}]}, "structure": {"cell": {"a": 8.243, "c": 4.49}, "sites": [["La", "3f", 0.4313, 0, 0], ["La", "3g", 0.7521, 0, 0.5], ["Pd", "1a", 0, 0, 0], ["Ge", "2d", "1/3", "2/3", 0.5]], "relaxed_in": "r²SCAN", "starting_structure": "a calculated one from the Alexandria database"}, "ground_state": {"method": "r²SCAN", "program": "dft", "energy_above_hull_meV_per_atom": 47}, "notes_on_the_results": {"notes": ["By their coarse meshes of k-points, the list's energies can be several meV off.", "The magnetic order is undecided, since the lowest states are too close to rank with confidence. One of them has a net moment of 0.8 μB per formula unit, and the values are for another. DFT often gives a metal weak moments that the real one lacks, so this one's may not be real.", "No state is clearly lower than this one, of those found from seven collinear starts. The list's distances and energies, per La, are from rougher runs with fewer k-points, on the structure relaxed from parallel spins. With the two compared states relaxed and with the full k-points, the best other state lies 5.1 meV per La higher. One rougher run, whose opposed spins are slight within the atomic spheres, ended 1.7 meV per La above parallel spins, and isn't counted among the other states. So parallel spins may lead by less or not at all."]}}